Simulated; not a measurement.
{"formula": "C10H10BrNO3S", "space_group": "P-1", "property": "relaxed structure and formation energy", "method": {"name": "r²SCAN+rVV10", "program": "dft", "known_error": "On molecular and organic crystals with hydrogen in our tests, none with a Hubbard U, it put 14 formation energies 0.1 eV per atom below their measured enthalpies, and made volumes 5% too small, on average. Its competing phases and elements may have used any of our builds. Put on one zero, their energies agreed within 0.13 meV per atom in nine of ten, but about one magnetic run in fifty ended in another state."}, "notes": ["The hull is built from a list of measured and predicted phases of these elements, in the same method. Most of those were relaxed by a learned potential and then loosely by DFT, which in a few left the potential's cell as it was.", "The formation energy leaves out zero-point energy, which matters with so much hydrogen.", "The cohesive energy is relative to free atoms, and not to free molecules.", "An organic compound can lie far above the hull and still keep, since its bonds change only over high barriers.", "The groups are judged by their atoms' distances, and leave out bonds to metals.", "A label such as C1 counts that element's sites, in the structure's order.", "The formation energy is relative to graphite, H₂ molecules, O₂ molecules, N₂ molecules, orthorhombic S₈ and solid Br₂.", "Our list of phases has no other structure of this formula, so none was compared.", "In a crystal of molecules, the gap in r²SCAN+rVV10 was typically 35 to 45% narrower than by G₀W₀ in our tests."], "structure": {"cell": {"a": 7.549, "b": 7.875, "c": 10.408, "alpha": 85.9, "beta": 76.13, "gamma": 64.1}, "sites": [["C", "2i", 0.139, 0.0838, 0.2106], ["C", "2i", 0.192, 0.3206, 0.6779], ["C", "2i", 0.2017, 0.1583, 0.6252], ["C", "2i", 0.2268, 0.454, 0.597], ["C", "2i", 0.2522, 0.1276, 0.4894], ["C", "2i", 0.2766, 0.4252, 0.4592], ["C", "2i", 0.2947, 0.2575, 0.4039], ["C", "2i", 0.3051, 0.5759, 0.3788], ["C", "2i", 0.3515, 0.0534, 0.2103], ["C", "2i", 0.3583, 0.5498, 0.2292], ["H", "2i", 0.0457, 0.0989, 0.3109], ["H", "2i", 0.0644, 0.21, 0.1578], ["H", "2i", 0.1457, 0.9635, 0.1602], ["H", "2i", 0.1753, 0.0531, 0.6893], ["H", "2i", 0.2186, 0.5816, 0.6365], ["H", "2i", 0.2205, 0.6013, 0.192], ["H", "2i", 0.2619, -0.001, 0.4515], ["H", "2i", 0.4275, 0.9292, 0.2648], ["H", "2i", 0.4427, 0.0311, 0.1094], ["H", "2i", 0.4472, 0.6253, 0.1826], ["O", "2i", 0.2828, 0.7226, 0.4269], ["O", "2i", 0.3105, 0.7557, 0.7812], ["O", "2i", 0.4886, 0.7177, 0.9599], ["N", "2i", 0.3517, 0.2203, 0.267], ["S", "2i", 0.4972, 0.6893, 0.8234], ["Br", "2i", 0.1334, 0.3539, 0.8652]], "relaxed_in": "r²SCAN+rVV10", "before_relaxation": {"source": "a measured one from the Crystallography Open Database", "space_group": "P-1", "cell": {"a": 7.716, "b": 7.973, "c": 10.458, "alpha": 86.77, "beta": 75.77, "gamma": 66.91}, "sites": [["C", "2i", 0.1378, 0.0863, 0.2075], ["C", "2i", 0.1983, 0.3105, 0.6739], ["C", "2i", 0.2124, 0.1489, 0.6214], ["C", "2i", 0.229, 0.442, 0.5934], ["C", "2i", 0.2624, 0.1174, 0.4874], ["C", "2i", 0.279, 0.4131, 0.4568], ["C", "2i", 0.3001, 0.2465, 0.4023], ["C", "2i", 0.3065, 0.5623, 0.3752], ["C", "2i", 0.3436, 0.0535, 0.205], ["C", "2i", 0.3602, 0.5343, 0.2282], ["H", "2i", 0.0666, 0.0885, 0.2972], ["H", "2i", 0.0789, 0.2012, 0.1699], ["H", "2i", 0.136, 0.9902, 0.1572], ["H", "2i", 0.1879, 0.0615, 0.6772], ["H", "2i", 0.2166, 0.5512, 0.6298], ["H", "2i", 0.253, 0.563, 0.194], ["H", "2i", 0.2713, 0.0086, 0.4527], ["H", "2i", 0.408, 0.95, 0.255], ["H", "2i", 0.415, 0.043, 0.118], ["H", "2i", 0.435, 0.592, 0.187], ["O", "2i", 0.283, 0.7056, 0.423], ["O", "2i", 0.3263, 0.7464, 0.7787], ["O", "2i", 0.4844, 0.7267, 0.9583], ["N", "2i", 0.3563, 0.2109, 0.2649], ["S", "2i", 0.4993, 0.6952, 0.823], ["Br", "2i", 0.1376, 0.3475, 0.8595]]}}, "values": {"formation_energy_eV_per_atom": -0.221, "energy_above_hull_meV_per_atom": 287, "cohesive_energy_eV_per_atom": 4.77, "band_gap_eV": 2.53, "gap_is_direct": true, "least_direct_gap_eV": 2.53, "density_g_per_cm3": 1.87, "volume_Å3_per_atom": 10.38, "magnetic_order": "none", "covalent_groups_of_non_metals_per_formula_unit": {"C10H10BrNO3S": 1}, "dimensions_of_bonding": 0, "is_polar": false, "nearest_neighbours_Å": {"C–H": 1.08, "C–O": 1.22, "C–C": 1.38, "C–N": 1.4, "O–S": 1.44, "C–Br": 1.9}, "neighbours": {"C1": "3 H at 1.09 Å and 1 C at 1.51 Å", "C2": "2 C at 1.38 and 1.39 Å (121° apart) and 1 Br at 1.90 Å", "C3, C4 and C5": "1 H at 1.08 Å and 2 C at 1.38 to 1.40 Å (C–C–C 120 to 121°)", "C6": "3 C (1 at 1.40, 1 at 1.42 and 1 at 1.47 Å)", "C7": "1 N at 1.40 Å and 2 C at 1.40 and 1.42 Å", "C8": "1 O at 1.22 Å and 2 C at 1.47 and 1.52 Å", "C9": "2 H at 1.09 Å (107° apart), 1 N at 1.48 Å and 1 C at 1.51 Å (N–C–C 112°)", "C10": "2 H at 1.09 and 1.10 Å (109° apart), 1 C at 1.52 Å and 1 S at 1.76 Å (C–C–S 112°)", "H1, H2, H3, H4, H5, H6, H7, H8, H9 and H10": "1 C at 1.08 to 1.10 Å", "O1": "1 C at 1.22 Å", "O2 and O3": "1 S at 1.44 Å", "N": "2 C at 1.40 and 1.48 Å (121° apart) and 1 S at 1.67 Å", "S": "2 O at 1.44 Å (119° apart), 1 N at 1.67 Å and 1 C at 1.76 Å", "Br": "1 C at 1.90 Å"}, "lowest_mixture_of_other_formulas": [{"formula": "C", "share_of_atoms": 0.385}, {"formula": "H2O", "space_group": "R-3", "share_of_atoms": 0.346, "formation_energy_eV_per_atom": -1.067, "structure_is_from": "the Materials Project"}, {"formula": "NH4Br", "space_group": "P-43m", "share_of_atoms": 0.231, "formation_energy_eV_per_atom": -0.6, "structure_is_from": "the Materials Project"}, {"formula": "S", "share_of_atoms": 0.038}], "energy_above_that_mixture_meV_per_atom": 287}, "measured": ["Measured at an unlisted temperature: a = 7.716 Å, b = 7.973 Å, c = 10.458 Å, α = 86.77°, β = 75.77° and γ = 66.91° (Shafiq et al., Acta Crystallographica E, 2009; COD 2220691). The relaxed volume is 5.8% smaller. In the measured cell, the relaxed fractional coordinates put every atom but H within 0.15 Å of its measured place, and every H within 0.32 Å. A measured place of H is often rough, above all where it was found with X-rays, which hardly see H and put it too near the atom that it is bonded to."], "notes_on_the_results": {"notes": ["DFT reaches this structure both by itself and after a learned potential has taken the relaxation's first steps. No distortion of lower symmetry was looked for, except any that an order of spins or orbitals brings, so the crystal may be unstable against one.", "Its volume ends 6% smaller than in the measured structure from which it began. The calculation leaves out thermal and zero-point expansion.", "The strongest bonds, judged by their lengths, form separate C₁₀H₁₀O₃NSBr groups, and the shortest contact between those is H–O at 2.14 Å. Between atoms other than H it is C–O at 3.04 Å.", "No moments survive from a start with parallel spins.", "The band gap is direct, at the zone-boundary point k = (0.5, 0, 0). The valence bands are as high at the zone-boundary point k = (0, 0.5, 0), to within 0.01 eV. Here k is in the reciprocal axes of the conventional cell."]}, "run_times": {"relaxation_and_ground_state": ["The learned potential PET-MAD, first guess at the structure, which DFT may not use (52 atoms): 29 s on 4 vCPUs (AMD EPYC).", "r²SCAN+rVV10 single point, 2 runs (52 atoms, 18 k-points, spin-polarised): 11 to 12 s each on 16 vCPUs (AMD EPYC).", "r²SCAN+rVV10 relaxation, 4 runs (52 atoms): from 7 s (18 k-points, 2 steps) to 41 s (18 k-points, 15 steps) on 16 vCPUs (AMD EPYC), summing to 84 s.", "r²SCAN+rVV10 single point with band energies, 3 runs (52 atoms, 18 k-points): from 12 s (bands at 30 k-points) to 26 s (bands at 94 k-points) on 16 vCPUs (AMD EPYC), summing to 52 s.", "Together these used 44 vCPU-minutes."]}}